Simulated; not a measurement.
{"formula": "CaAl2O4", "space_group": "P2_1/c", "property": "surface energy and band edges", "of": {"face": "(0 0 1)", "termination": "O, with 2 O at 0.13 Å beneath it as cut"}, "method": {"name": "r²SCAN on a slab, with HSE06 for the band edges that are marked so", "program": "dft", "known_error": "In our tests on ten faces, ionisation energies were on average 0.4 eV off in HSE06 and 0.8 in r²SCAN, and up to 1.1 and 1.7 too low (MgO), and seven faces' affinities 0.3 and 0.4 eV off on average, and up to 0.9 and 1.2; the surface energy is untested."}, "notes": ["The cut parts groups that share a corner in the crystal, and leaves the bridging O on only one of them. Such a face may bond again in a way that wasn't found, and lie much lower.", "The band edges are the crystal's own, and leave out the face's states in the gap.", "The cut breaks 8.8 Ca–O (2.38 to 2.86 Å) and 5.9 Al–O (1.76 to 1.77 Å) bonds per nm², for the two new faces together.", "The slab is bare and stoichiometric. A learned potential (PET-OMat) chose its cut and starting positions, from which r²SCAN relaxed it, with its middle held. A reconstruction may have been missed.", "The remaining notes are on the crystal's structure and ground state.", "The measured crystal that matches it was made under high pressure, and may be only metastable at normal pressure.", "A real form can lie above another if it is made at high pressure or temperature. DFT can also misrank two forms, as r²SCAN puts rutile above anatase, and hcp Co above bcc.", "The gap in r²SCAN is typically 20 to 30% too narrow, by our tests."], "caution": "Some of these results are doubtful; see the notes after them.", "structure": {"cell": {"a": 7.937, "b": 8.604, "c": 10.274, "beta": 94.99}, "sites": [["Ca", "4e", 0.0008, 0.2141, 0.128], ["Ca", "4e", 0.4653, 0.2413, 0.1461], ["Al", "4e", 0.1787, 0.5559, 0.1388], ["Al", "4e", 0.2255, 0.0591, 0.3682], ["Al", "4e", 0.2934, 0.6081, 0.6162], ["Al", "4e", 0.304, 0.0976, 0.8901], ["O", "4e", 0.0212, 0.5156, 0.8301], ["O", "4e", 0.151, 0.7424, 0.0726], ["O", "4e", 0.2147, 0.0654, 0.0393], ["O", "4e", 0.23, 0.2442, 0.2921], ["O", "4e", 0.2712, 0.0777, 0.5376], ["O", "4e", 0.2844, 0.5752, 0.2974], ["O", "4e", 0.3495, 0.5665, 0.7824], ["O", "4e", 0.4886, 0.6578, 0.5612]], "relaxed_in": "r²SCAN", "starting_structure": "a measured one from the Crystallography Open Database", "slab": {"atoms": 112, "thickness_A": 20.5, "surface_cell": {"a": 7.94, "b": 8.6, "gamma": 90.0}}}, "values": {"surface_energy_J_per_m2": 1.75, "ionisation_energy_eV": 7.13, "electron_affinity_eV": 1.88, "ionisation_energy_hse06_eV": 7.91, "electron_affinity_hse06_eV": 1.65, "gap_at_face_eV": 3.52, "filled_surface_states_above_valence_top_eV": 1.16, "empty_surface_states_below_conduction_bottom_eV": 0.57, "tensile_surface_stress_averaged_over_directions_N_per_m": -2.3, "outer_atoms_move_out_from_slab_middle_A": {"O": -0.32}}, "ground_state": {"method": "r²SCAN", "program": "dft", "energy_above_hull_meV_per_atom": 10, "magnetic_order": "none"}, "notes_on_the_results": {"notes": ["Relaxing moves Ca atoms by up to 1.1 Å, so the values are of a face that has rearranged, and may no longer end as it was cut.", "The gap at the face isn't converged with thickness: a thinner slab's is at most 3.11 eV.", "The surface stress isn't converged with thickness: a thinner slab gives -1.6 N/m.", "Another cut of this face gives 1.69 J/m².", "The remaining notes are on the crystal's structure and ground state.", "The crystal lies 10 meV per atom above another structure of this formula, one from the Materials Project in space group P2_1/m."]}, "run_times": {"this_property": ["The learned potential PET-OMat, first guess at the structure, which DFT may not use (56 atoms): 13 s on 4 vCPUs (AMD EPYC).", "The learned potential PET-OMat, screening and relaxations of candidate slabs, 4 runs: from 4.3 min (at most 128 atoms, 1 face) to 17 min (at most 200 atoms, 5 faces) on 16 vCPUs (AMD EPYC), summing to 41 min.", "r²SCAN relaxation in a fixed cell, 10 runs (cell with vacuum): from 30 s (56 atoms, 6 k-points, 7 steps) to 4.3 min (168 atoms, 6 k-points, 9 steps) on 16 vCPUs (AMD EPYC), summing to 17 min.", "r²SCAN single point, 15 runs: from 13 s (56 atoms, 18 k-points) to 1.8 min (168 atoms, 6 k-points, cell with vacuum) on 16 vCPUs (AMD EPYC), summing to 11 min.", "r²SCAN single point (56 atoms, 4 k-points, cell with vacuum): 56 s on 4 vCPUs (AMD EPYC).", "r²SCAN single point with band energies, 6 runs: from 17 s (56 atoms, 12 k-points, bands at 1 k-point) to 5.6 min (168 atoms, 6 k-points, bands at 17 k-points, cell with vacuum) on 16 vCPUs (AMD EPYC), summing to 17 min.", "r²SCAN single point with band energies (56 atoms, 8 k-points, bands at 1 k-point): 33 s on 4 vCPUs (AMD EPYC).", "HSE06 single point with band energies (56 atoms, 8 k-points, bands at 2 k-points): 46 s on 16 vCPUs (AMD EPYC).", "HSE06 single point, 2 runs (56 atoms, 4 k-points, cell with vacuum): 9.9 to 13 min each on 16 vCPUs (AMD EPYC).", "Together these used 29 vCPU-hours.", "These runs were for 5 cuts of its faces together."]}}